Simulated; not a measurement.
{"series": "exchange with a surface group, as the face changes (reaction: Si₂H₆(g) + H* → SiH₃* + SiH₄(g); crystal: Si; cover of the other sites: H)", "what_changes": "the face", "about": "These values are gathered from the members' own records, and the series may have further members that aren't given here. A pair of members is compared in the methods that have both. The methods disagree on it if two put it in opposite orders, each by more than any stated margin, and it's otherwise too close to tell if one is within that margin. Signs are counted likewise. A percentage is null where the mean size is within the margin. Agreement between methods doesn't show that they're right.", "quantities": [{"quantity": "the barrier from the lowest earlier minimum on the surface to the saddle, in eV", "methods_and_checks": ["Plane-wave PAW DFT on slabs in the DFT code, with no zero-point terms. A learned potential proposed the structures, r²SCAN+rVV10 converged them, and any other method is a single point on those. This sort of step hasn't been checked against measurements. Where 17 of our saddles' energies from the gas were set against experiments, mostly for small molecules on silicon and metals, r²SCAN+rVV10 was off by 0.38 eV on average (70% of their mean size), and too low in 16. On the same structures the error was 0.30 eV (55%) in rev-vdW-DF2, 0.28 eV (51%) in RPBE. RPBE has no dispersion term, so can put a state that dispersion binds, as it does a large adsorbed molecule, far too high. The methods' agreement is therefore also counted without it. A value “on a cluster” is a hybrid's on the slab, corrected to the named method on a cluster that is cut from it, and so isn't independent of that hybrid's."], "members": [{"member": "(001)-2×1 with rebonded SB steps, at a surface Si atom that is rebonded to a step", "r²SCAN+rVV10": 1.84, "CCSD(T) on a cluster": 2.03, "HSE06-D3(BJ)": 1.88, "rev-vdW-DF2": 1.75, "RPBE": 1.59, "ωB97M-V": 1.92}, {"member": "(001)-2×1 with unrebonded SB steps, at a surface Si atom at a step's edge", "r²SCAN+rVV10": 1.75, "CCSD(T) on a cluster": 1.88, "HSE06-D3(BJ)": 1.67, "rev-vdW-DF2": 1.63, "RPBE": 1.77, "ωB97M-V": 1.73}, {"member": "(001)-2×1, at a surface Si atom", "r²SCAN+rVV10": 1.87, "CCSD(T) on a cluster": 2.03, "HSE06-D3(BJ)": 1.88, "rev-vdW-DF2": 1.76, "RPBE": 1.55, "ωB97M-V": 1.92}, {"member": "(110), at a surface Si atom", "r²SCAN+rVV10": 1.82, "CCSD(T) on a cluster": 1.97, "HSE06-D3(BJ)": 1.8, "rev-vdW-DF2": 1.71, "RPBE": 1.75, "ωB97M-V": 1.84}, {"member": "(111), at a surface Si atom", "note": "Its own record lists a doubt.", "r²SCAN+rVV10": 1.75, "CCSD(T) on a cluster": 1.83, "HSE06-D3(BJ)": 1.73, "rev-vdW-DF2": 1.63, "RPBE": 1.74, "ωB97M-V": 1.73}], "agreement": {"margin": 0.03, "all methods but CCSD(T) on a cluster and RPBE": {"on_each_member's_sign": {"agree": 5, "disagree": 0}, "on_each_pair's_order": {"agree": 7, "disagree": 0, "too_close_to_tell": 3}}, "all methods": {"on_each_member's_sign": {"agree": 5, "disagree": 0}, "on_each_pair's_order": {"agree": 0, "disagree": 7, "too_close_to_tell": 3}}, "HSE06-D3(BJ) against r²SCAN+rVV10": {"on_each_member's_sign": {"agree": 5, "disagree": 0}, "on_each_pair's_order": {"agree": 7, "disagree": 0, "too_close_to_tell": 3}, "mean_difference": -0.014, "mean_absolute_difference_as_percent_of_the_mean_size": 1.9, "mean_absolute_difference_in_changes_between_members_as_percent_of_their_mean_size": 81.8}, "rev-vdW-DF2 against r²SCAN+rVV10": {"on_each_member's_sign": {"agree": 5, "disagree": 0}, "on_each_pair's_order": {"agree": 7, "disagree": 0, "too_close_to_tell": 3}, "mean_difference": -0.11, "mean_absolute_difference_as_percent_of_the_mean_size": 6.1, "mean_absolute_difference_in_changes_between_members_as_percent_of_their_mean_size": 21.2}, "ωB97M-V against r²SCAN+rVV10": {"on_each_member's_sign": {"agree": 5, "disagree": 0}, "on_each_pair's_order": {"agree": 7, "disagree": 0, "too_close_to_tell": 3}, "mean_difference": 0.022, "mean_absolute_difference_as_percent_of_the_mean_size": 2.1, "mean_absolute_difference_in_changes_between_members_as_percent_of_their_mean_size": 81.8}, "CCSD(T) on a cluster against r²SCAN+rVV10": {"on_each_member's_sign": {"agree": 5, "disagree": 0}, "on_each_pair's_order": {"agree": 7, "disagree": 0, "too_close_to_tell": 3}, "mean_difference": 0.142, "mean_absolute_difference_as_percent_of_the_mean_size": 7.9, "mean_absolute_difference_in_changes_between_members_as_percent_of_their_mean_size": 75.8}, "RPBE against r²SCAN+rVV10": {"on_each_member's_sign": {"agree": 5, "disagree": 0}, "on_each_pair's_order": {"agree": 0, "disagree": 5, "too_close_to_tell": 5}, "mean_difference": -0.126, "mean_absolute_difference_as_percent_of_the_mean_size": 7.4, "mean_absolute_difference_in_changes_between_members_as_percent_of_their_mean_size": 278.8}}}, {"quantity": "the largest rise on the whole way from the reactants to the products, any desorption included, in eV", "methods_and_checks": ["Plane-wave PAW DFT on slabs in the DFT code, with no zero-point terms. A learned potential proposed the structures, r²SCAN+rVV10 converged them, and any other method is a single point on those. This sort of step hasn't been checked against measurements. Where 17 of our saddles' energies from the gas were set against experiments, mostly for small molecules on silicon and metals, r²SCAN+rVV10 was off by 0.38 eV on average (70% of their mean size), and too low in 16. On the same structures the error was 0.30 eV (55%) in rev-vdW-DF2, 0.28 eV (51%) in RPBE. RPBE has no dispersion term, so can put a state that dispersion binds, as it does a large adsorbed molecule, far too high. The methods' agreement is therefore also counted without it. A value “on a cluster” is a hybrid's on the slab, corrected to the named method on a cluster that is cut from it, and so isn't independent of that hybrid's."], "members": [{"member": "(001)-2×1 with rebonded SB steps, at a surface Si atom that is rebonded to a step", "r²SCAN+rVV10": 1.84, "CCSD(T) on a cluster": 2.03, "HSE06-D3(BJ)": 1.88, "rev-vdW-DF2": 1.75, "RPBE": 1.94, "ωB97M-V": 1.92}, {"member": "(001)-2×1 with unrebonded SB steps, at a surface Si atom at a step's edge", "r²SCAN+rVV10": 1.75, "CCSD(T) on a cluster": 1.88, "HSE06-D3(BJ)": 1.67, "rev-vdW-DF2": 1.63, "RPBE": 1.97, "ωB97M-V": 1.73}, {"member": "(001)-2×1, at a surface Si atom", "r²SCAN+rVV10": 1.87, "CCSD(T) on a cluster": 2.03, "HSE06-D3(BJ)": 1.88, "rev-vdW-DF2": 1.76, "RPBE": 1.94, "ωB97M-V": 1.92}, {"member": "(110), at a surface Si atom", "r²SCAN+rVV10": 1.82, "CCSD(T) on a cluster": 1.97, "HSE06-D3(BJ)": 1.8, "rev-vdW-DF2": 1.71, "RPBE": 1.87, "ωB97M-V": 1.84}, {"member": "(111), at a surface Si atom", "note": "Its own record lists a doubt.", "r²SCAN+rVV10": 1.75, "CCSD(T) on a cluster": 1.83, "HSE06-D3(BJ)": 1.73, "rev-vdW-DF2": 1.63, "RPBE": 1.93, "ωB97M-V": 1.73}], "agreement": {"margin": 0.03, "all methods but CCSD(T) on a cluster and RPBE": {"on_each_member's_sign": {"agree": 5, "disagree": 0}, "on_each_pair's_order": {"agree": 7, "disagree": 0, "too_close_to_tell": 3}}, "all methods": {"on_each_member's_sign": {"agree": 5, "disagree": 0}, "on_each_pair's_order": {"agree": 1, "disagree": 3, "too_close_to_tell": 6}}, "HSE06-D3(BJ) against r²SCAN+rVV10": {"on_each_member's_sign": {"agree": 5, "disagree": 0}, "on_each_pair's_order": {"agree": 7, "disagree": 0, "too_close_to_tell": 3}, "mean_difference": -0.014, "mean_absolute_difference_as_percent_of_the_mean_size": 1.9, "mean_absolute_difference_in_changes_between_members_as_percent_of_their_mean_size": 81.8}, "rev-vdW-DF2 against r²SCAN+rVV10": {"on_each_member's_sign": {"agree": 5, "disagree": 0}, "on_each_pair's_order": {"agree": 7, "disagree": 0, "too_close_to_tell": 3}, "mean_difference": -0.11, "mean_absolute_difference_as_percent_of_the_mean_size": 6.1, "mean_absolute_difference_in_changes_between_members_as_percent_of_their_mean_size": 21.2}, "ωB97M-V against r²SCAN+rVV10": {"on_each_member's_sign": {"agree": 5, "disagree": 0}, "on_each_pair's_order": {"agree": 7, "disagree": 0, "too_close_to_tell": 3}, "mean_difference": 0.022, "mean_absolute_difference_as_percent_of_the_mean_size": 2.1, "mean_absolute_difference_in_changes_between_members_as_percent_of_their_mean_size": 81.8}, "CCSD(T) on a cluster against r²SCAN+rVV10": {"on_each_member's_sign": {"agree": 5, "disagree": 0}, "on_each_pair's_order": {"agree": 7, "disagree": 0, "too_close_to_tell": 3}, "mean_difference": 0.142, "mean_absolute_difference_as_percent_of_the_mean_size": 7.9, "mean_absolute_difference_in_changes_between_members_as_percent_of_their_mean_size": 75.8}, "RPBE against r²SCAN+rVV10": {"on_each_member's_sign": {"agree": 5, "disagree": 0}, "on_each_pair's_order": {"agree": 1, "disagree": 2, "too_close_to_tell": 7}, "mean_difference": 0.124, "mean_absolute_difference_as_percent_of_the_mean_size": 6.9, "mean_absolute_difference_in_changes_between_members_as_percent_of_their_mean_size": 136.4}}}, {"quantity": "the saddle's energy from the gas, in eV", "methods_and_checks": ["Plane-wave PAW DFT on slabs in the DFT code, with no zero-point terms. A learned potential proposed the structures, r²SCAN+rVV10 converged them, and any other method is a single point on those. This sort of step hasn't been checked against measurements. Where 17 of our saddles' energies from the gas were set against experiments, mostly for small molecules on silicon and metals, r²SCAN+rVV10 was off by 0.38 eV on average (70% of their mean size), and too low in 16. On the same structures the error was 0.30 eV (55%) in rev-vdW-DF2, 0.28 eV (51%) in RPBE. RPBE has no dispersion term, so can put a state that dispersion binds, as it does a large adsorbed molecule, far too high. The methods' agreement is therefore also counted without it. A value “on a cluster” is a hybrid's on the slab, corrected to the named method on a cluster that is cut from it, and so isn't independent of that hybrid's."], "members": [{"member": "(001)-2×1 with rebonded SB steps, at a surface Si atom that is rebonded to a step", "r²SCAN+rVV10": 1.46, "CCSD(T) on a cluster": 1.5, "HSE06-D3(BJ)": 1.31, "rev-vdW-DF2": 1.35, "RPBE": 1.94, "ωB97M-V": 1.39}, {"member": "(001)-2×1 with unrebonded SB steps, at a surface Si atom at a step's edge", "r²SCAN+rVV10": 1.46, "CCSD(T) on a cluster": 1.48, "HSE06-D3(BJ)": 1.24, "rev-vdW-DF2": 1.32, "RPBE": 1.97, "ωB97M-V": 1.34}, {"member": "(001)-2×1, at a surface Si atom", "r²SCAN+rVV10": 1.53, "CCSD(T) on a cluster": 1.55, "HSE06-D3(BJ)": 1.35, "rev-vdW-DF2": 1.41, "RPBE": 1.94, "ωB97M-V": 1.43}, {"member": "(110), at a surface Si atom", "r²SCAN+rVV10": 1.61, "CCSD(T) on a cluster": 1.69, "HSE06-D3(BJ)": 1.46, "rev-vdW-DF2": 1.47, "RPBE": 1.87, "ωB97M-V": 1.56}, {"member": "(111), at a surface Si atom", "note": "Its own record lists a doubt.", "r²SCAN+rVV10": 1.56, "CCSD(T) on a cluster": 1.57, "HSE06-D3(BJ)": 1.38, "rev-vdW-DF2": 1.4, "RPBE": 1.93, "ωB97M-V": 1.46}], "agreement": {"margin": 0.03, "all methods but CCSD(T) on a cluster and RPBE": {"on_each_member's_sign": {"agree": 5, "disagree": 0}, "on_each_pair's_order": {"agree": 8, "disagree": 0, "too_close_to_tell": 2}}, "all methods": {"on_each_member's_sign": {"agree": 5, "disagree": 0}, "on_each_pair's_order": {"agree": 0, "disagree": 5, "too_close_to_tell": 5}}, "HSE06-D3(BJ) against r²SCAN+rVV10": {"on_each_member's_sign": {"agree": 5, "disagree": 0}, "on_each_pair's_order": {"agree": 8, "disagree": 0, "too_close_to_tell": 2}, "mean_difference": -0.176, "mean_absolute_difference_as_percent_of_the_mean_size": 11.5, "mean_absolute_difference_in_changes_between_members_as_percent_of_their_mean_size": 42.5}, "rev-vdW-DF2 against r²SCAN+rVV10": {"on_each_member's_sign": {"agree": 5, "disagree": 0}, "on_each_pair's_order": {"agree": 8, "disagree": 0, "too_close_to_tell": 2}, "mean_difference": -0.134, "mean_absolute_difference_as_percent_of_the_mean_size": 8.8, "mean_absolute_difference_in_changes_between_members_as_percent_of_their_mean_size": 30.0}, "ωB97M-V against r²SCAN+rVV10": {"on_each_member's_sign": {"agree": 5, "disagree": 0}, "on_each_pair's_order": {"agree": 8, "disagree": 0, "too_close_to_tell": 2}, "mean_difference": -0.088, "mean_absolute_difference_as_percent_of_the_mean_size": 5.8, "mean_absolute_difference_in_changes_between_members_as_percent_of_their_mean_size": 42.5}, "CCSD(T) on a cluster against r²SCAN+rVV10": {"on_each_member's_sign": {"agree": 5, "disagree": 0}, "on_each_pair's_order": {"agree": 8, "disagree": 0, "too_close_to_tell": 2}, "mean_difference": 0.034, "mean_absolute_difference_as_percent_of_the_mean_size": 2.2, "mean_absolute_difference_in_changes_between_members_as_percent_of_their_mean_size": 40.0}, "RPBE against r²SCAN+rVV10": {"on_each_member's_sign": {"agree": 5, "disagree": 0}, "on_each_pair's_order": {"agree": 0, "disagree": 5, "too_close_to_tell": 5}, "mean_difference": 0.406, "mean_absolute_difference_as_percent_of_the_mean_size": 26.6, "mean_absolute_difference_in_changes_between_members_as_percent_of_their_mean_size": 152.5}}}, {"quantity": "the adsorption energy, in eV", "methods_and_checks": ["Plane-wave PAW DFT on slabs in the DFT code, with no zero-point terms. A learned potential proposed the structures, r²SCAN+rVV10 converged them, and any other method is a single point on those. This sort of step hasn't been checked against measurements. Where 17 of our saddles' energies from the gas were set against experiments, mostly for small molecules on silicon and metals, r²SCAN+rVV10 was off by 0.38 eV on average (70% of their mean size), and too low in 16. On the same structures the error was 0.30 eV (55%) in rev-vdW-DF2, 0.28 eV (51%) in RPBE. RPBE has no dispersion term, so can put a state that dispersion binds, as it does a large adsorbed molecule, far too high. The methods' agreement is therefore also counted without it. A value “on a cluster” is a hybrid's on the slab, corrected to the named method on a cluster that is cut from it, and so isn't independent of that hybrid's."], "members": [{"member": "(001)-2×1 with rebonded SB steps, at a surface Si atom that is rebonded to a step", "r²SCAN+rVV10": -0.37, "CCSD(T) on a cluster": -0.53, "HSE06-D3(BJ)": -0.56, "rev-vdW-DF2": -0.39, "RPBE": 0.35, "ωB97M-V": -0.53}, {"member": "(001)-2×1 with unrebonded SB steps, at a surface Si atom at a step's edge", "r²SCAN+rVV10": -0.29, "CCSD(T) on a cluster": -0.39, "HSE06-D3(BJ)": -0.43, "rev-vdW-DF2": -0.31, "RPBE": 0.2, "ωB97M-V": -0.39}, {"member": "(001)-2×1, at a surface Si atom", "r²SCAN+rVV10": -0.34, "CCSD(T) on a cluster": -0.47, "HSE06-D3(BJ)": -0.53, "rev-vdW-DF2": -0.35, "RPBE": 0.39, "ωB97M-V": -0.49}, {"member": "(110), at a surface Si atom", "r²SCAN+rVV10": -0.21, "CCSD(T) on a cluster": -0.27, "HSE06-D3(BJ)": -0.33, "rev-vdW-DF2": -0.24, "RPBE": 0.13, "ωB97M-V": -0.28}, {"member": "(111), at a surface Si atom", "note": "Its own record lists a doubt.", "r²SCAN+rVV10": -0.19, "CCSD(T) on a cluster": -0.26, "HSE06-D3(BJ)": -0.35, "rev-vdW-DF2": -0.23, "RPBE": 0.19, "ωB97M-V": -0.27}], "agreement": {"margin": 0.03, "all methods but CCSD(T) on a cluster and RPBE": {"on_each_member's_sign": {"agree": 5, "disagree": 0}, "on_each_pair's_order": {"agree": 8, "disagree": 0, "too_close_to_tell": 2}}, "all methods": {"on_each_member's_sign": {"agree": 0, "disagree": 5}, "on_each_pair's_order": {"agree": 0, "disagree": 7, "too_close_to_tell": 3}}, "HSE06-D3(BJ) against r²SCAN+rVV10": {"on_each_member's_sign": {"agree": 5, "disagree": 0}, "on_each_pair's_order": {"agree": 8, "disagree": 0, "too_close_to_tell": 2}, "mean_difference": -0.16, "mean_absolute_difference_as_percent_of_the_mean_size": 57.1, "mean_absolute_difference_in_changes_between_members_as_percent_of_their_mean_size": 38.8}, "rev-vdW-DF2 against r²SCAN+rVV10": {"on_each_member's_sign": {"agree": 5, "disagree": 0}, "on_each_pair's_order": {"agree": 8, "disagree": 0, "too_close_to_tell": 2}, "mean_difference": -0.024, "mean_absolute_difference_as_percent_of_the_mean_size": 8.6, "mean_absolute_difference_in_changes_between_members_as_percent_of_their_mean_size": 14.3}, "ωB97M-V against r²SCAN+rVV10": {"on_each_member's_sign": {"agree": 5, "disagree": 0}, "on_each_pair's_order": {"agree": 8, "disagree": 0, "too_close_to_tell": 2}, "mean_difference": -0.112, "mean_absolute_difference_as_percent_of_the_mean_size": 40.0, "mean_absolute_difference_in_changes_between_members_as_percent_of_their_mean_size": 51.0}, "CCSD(T) on a cluster against r²SCAN+rVV10": {"on_each_member's_sign": {"agree": 5, "disagree": 0}, "on_each_pair's_order": {"agree": 8, "disagree": 0, "too_close_to_tell": 2}, "mean_difference": -0.104, "mean_absolute_difference_as_percent_of_the_mean_size": 37.1, "mean_absolute_difference_in_changes_between_members_as_percent_of_their_mean_size": 53.1}, "RPBE against r²SCAN+rVV10": {"on_each_member's_sign": {"agree": 0, "disagree": 5}, "on_each_pair's_order": {"agree": 0, "disagree": 7, "too_close_to_tell": 3}, "mean_difference": 0.532, "mean_absolute_difference_as_percent_of_the_mean_size": 190.0, "mean_absolute_difference_in_changes_between_members_as_percent_of_their_mean_size": 228.6}}}, {"quantity": "the reaction energy, in eV", "methods_and_checks": ["Plane-wave PAW DFT on slabs in the DFT code, with no zero-point terms. A learned potential proposed the structures, r²SCAN+rVV10 converged them, and any other method is a single point on those. This sort of step hasn't been checked against measurements. Where 17 of our saddles' energies from the gas were set against experiments, mostly for small molecules on silicon and metals, r²SCAN+rVV10 was off by 0.38 eV on average (70% of their mean size), and too low in 16. On the same structures the error was 0.30 eV (55%) in rev-vdW-DF2, 0.28 eV (51%) in RPBE. RPBE has no dispersion term, so can put a state that dispersion binds, as it does a large adsorbed molecule, far too high. The methods' agreement is therefore also counted without it. A value “on a cluster” is a hybrid's on the slab, corrected to the named method on a cluster that is cut from it, and so isn't independent of that hybrid's."], "members": [{"member": "(001)-2×1 with rebonded SB steps, at a surface Si atom that is rebonded to a step", "r²SCAN+rVV10": -0.28, "CCSD(T) on a cluster": -0.33, "HSE06-D3(BJ)": -0.38, "rev-vdW-DF2": -0.32, "RPBE": -0.11, "ωB97M-V": -0.32}, {"member": "(001)-2×1 with unrebonded SB steps, at a surface Si atom at a step's edge", "r²SCAN+rVV10": -0.13, "CCSD(T) on a cluster": -0.21, "HSE06-D3(BJ)": -0.26, "rev-vdW-DF2": -0.15, "RPBE": 0.2, "ωB97M-V": -0.2}, {"member": "(001)-2×1, at a surface Si atom", "r²SCAN+rVV10": -0.29, "CCSD(T) on a cluster": -0.34, "HSE06-D3(BJ)": -0.39, "rev-vdW-DF2": -0.32, "RPBE": -0.11, "ωB97M-V": -0.33}, {"member": "(110), at a surface Si atom", "r²SCAN+rVV10": -0.2, "CCSD(T) on a cluster": -0.26, "HSE06-D3(BJ)": -0.3, "rev-vdW-DF2": -0.22, "RPBE": 0.09, "ωB97M-V": -0.25}, {"member": "(111), at a surface Si atom", "note": "Its own record lists a doubt.", "r²SCAN+rVV10": -0.3, "CCSD(T) on a cluster": -0.37, "HSE06-D3(BJ)": -0.41, "rev-vdW-DF2": -0.33, "RPBE": -0.07, "ωB97M-V": -0.36}], "agreement": {"margin": 0.03, "all methods but CCSD(T) on a cluster and RPBE": {"on_each_member's_sign": {"agree": 5, "disagree": 0}, "on_each_pair's_order": {"agree": 7, "disagree": 0, "too_close_to_tell": 3}}, "all methods": {"on_each_member's_sign": {"agree": 3, "disagree": 2}, "on_each_pair's_order": {"agree": 7, "disagree": 1, "too_close_to_tell": 2}}, "HSE06-D3(BJ) against r²SCAN+rVV10": {"on_each_member's_sign": {"agree": 5, "disagree": 0}, "on_each_pair's_order": {"agree": 7, "disagree": 0, "too_close_to_tell": 3}, "mean_difference": -0.108, "mean_absolute_difference_as_percent_of_the_mean_size": 45.0, "mean_absolute_difference_in_changes_between_members_as_percent_of_their_mean_size": 16.3}, "rev-vdW-DF2 against r²SCAN+rVV10": {"on_each_member's_sign": {"agree": 5, "disagree": 0}, "on_each_pair's_order": {"agree": 7, "disagree": 0, "too_close_to_tell": 3}, "mean_difference": -0.028, "mean_absolute_difference_as_percent_of_the_mean_size": 11.7, "mean_absolute_difference_in_changes_between_members_as_percent_of_their_mean_size": 11.6}, "ωB97M-V against r²SCAN+rVV10": {"on_each_member's_sign": {"agree": 5, "disagree": 0}, "on_each_pair's_order": {"agree": 7, "disagree": 0, "too_close_to_tell": 3}, "mean_difference": -0.052, "mean_absolute_difference_as_percent_of_the_mean_size": 21.7, "mean_absolute_difference_in_changes_between_members_as_percent_of_their_mean_size": 18.6}, "CCSD(T) on a cluster against r²SCAN+rVV10": {"on_each_member's_sign": {"agree": 5, "disagree": 0}, "on_each_pair's_order": {"agree": 7, "disagree": 0, "too_close_to_tell": 3}, "mean_difference": -0.062, "mean_absolute_difference_as_percent_of_the_mean_size": 25.8, "mean_absolute_difference_in_changes_between_members_as_percent_of_their_mean_size": 18.6}, "RPBE against r²SCAN+rVV10": {"on_each_member's_sign": {"agree": 3, "disagree": 2}, "on_each_pair's_order": {"agree": 7, "disagree": 0, "too_close_to_tell": 3}, "mean_difference": 0.24, "mean_absolute_difference_as_percent_of_the_mean_size": 100.0, "mean_absolute_difference_in_changes_between_members_as_percent_of_their_mean_size": 100.0}}}]}